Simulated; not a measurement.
{"formula": "AuAlBr3Cl", "space_group": "P1", "property": "band gap", "method": {"name": "HSE06, without phonons or spin–orbit coupling, but for the values that name the coupling", "program": "dft", "known_error": "In our tests on 150 semiconductors to which it gave 1 to 4 eV, HSE06 missed the measured gap by 0.3 eV on average, and was up to about 1 eV too narrow in ionic ones."}, "notes": ["HSE06's band edges were sought on its k-mesh, at points where the ground state's bands lie at or near their edges, and where its own levels pointed to a narrower gap. So a place that symmetry doesn't fix is usually taken from those bands, and is only rough.", "The change that spin–orbit coupling makes to the gap is from HSE06 made self-consistent with it.", "In our tests on 16 gaps under 4 eV, HSE06 with the coupling was 0.2 eV narrower than measured on average, and it can be 1 eV narrower in an ionic crystal.", "Coordinates of k are in the reciprocal axes of the conventional cell."], "values": {"band_gap_eV": 3.51, "gap_type": "indirect", "valence_top_at": "near k = (0.27, −0.27, 0.5)", "conduction_bottom_at": "Γ", "least_direct_gap_eV": 4.4, "least_direct_gap_at": "near k = (0.14, 0.14, 0.35)", "band_gap_with_spin_orbit_eV": 3.42, "least_direct_gap_with_spin_orbit_eV": 4.24}, "structure": {"cell": {"a": 5.487, "b": 6.066, "c": 6.724, "alpha": 65.56, "beta": 68.51, "gamma": 94.77}, "sites": [["Au", "1a", 0, 0, 0], ["Al", "1a", 0.1526, 0.6529, 0.6956], ["Br", "1a", 0.2815, 0.7121, 0.9763], ["Br", "1a", 0.7453, 0.3144, 0.9598], ["Br", "1a", 1.0418, 0.9945, 0.4763], ["Cl", "1a", 0.4629, 0.547, 0.4867]], "relaxed_in": "r²SCAN+rVV10", "starting_structure": "a calculated one from the Open Quantum Materials Database"}, "ground_state": {"method": "r²SCAN+rVV10", "program": "dft", "energy_above_hull_meV_per_atom": 70, "band_gap_eV": 2.66, "band_gap_with_spin_orbit_eV": 2.56, "magnetic_order": "none"}, "run_times": {"this_property": ["HSE06 single point with band energies, 2 runs (6 atoms, bands at 2 k-points): 12 s (3×3×3 k-mesh) and 16 s (64 k-points) on 16 vCPUs (Intel Xeon).", "HSE06+SOC single point with band energies (6 atoms, 3×3×3 k-mesh, bands at 2 k-points): 69 s on 16 vCPUs (Intel Xeon).", "Together these used 26 vCPU-minutes."]}}